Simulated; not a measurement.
{"formula": "CuPt2S4", "space_group": "P2/m", "property": "point defect", "of": {"defect": "Br on S's site", "site": ["S", "2m", 0.2468, 0, 0.755]}, "method": {"name": "DD-RSH-CAM supercell at one k-point, with the atoms held where r²SCAN left them after a search in PBEsol, and corrected for its size", "program": "VASP 6.6.1, with our DFT code for the band gap and the permittivities, and pydefect 0.10.1 for the correction", "known_error": "Seventeen donors' levels were 0.19 eV from measured ones on average, but the six deeper than 0.1 eV were 0.4 off and the worst 1.7."}, "notes": ["Only the nearest neighbours are listed, so longer bonds may be left out.", "The remaining notes are on the crystal's structure and ground state.", "r²SCAN puts Cu's and Ag's filled d levels too high, so such a compound's gap is typically 0.6 to 1.1 eV too narrow, and can close."], "structure": {"cell": {"a": 6.23, "b": 6.931, "c": 6.417, "beta": 115.22}, "sites": [["Cu", "2m", 0.1612, 0, 0.3577], ["Pt", "1b", 0, 0.5, 0], ["Pt", "1h", 0.5, 0.5, 0.5], ["Pt", "2j", 0.5, 0.2484, 0], ["S", "2m", 0.2468, 0, 0.755], ["S", "2n", 0.2366, 0.5, 0.783], ["S", "4o", 0.2834, 0.2676, 0.2308]], "relaxed_in": "r²SCAN", "starting_structure": "a calculated one from the Materials Project"}, "values": {"host_band_gap_eV": 0.85, "stable_charges": [1, 0], "transition_levels": [{"charges": "+1/0", "above_valence_band_eV": 0.8, "below_conduction_band_eV": 0.05}]}, "ground_state": {"method": "r²SCAN", "program": "our DFT code", "energy_above_hull_meV_per_atom": 0, "magnetic_order": "none"}, "notes_on_the_results": {"notes": ["Charges from +1 to −1 were calculated, in a supercell of 56 atoms whose images lie 9.7 Å apart. There, at one mean-value k-point, away from Γ, VASP relaxed 13 defect structures with PBEsol, and then, with r²SCAN, the best at each charge that the defect held. A relaxation stops, often at its first step in the second functional, once it is predicted to gain under 4 meV more in the first or 8 meV in the second, and that gain is counted. One that runs out of steps may have up to 50 meV left. The size correction (after Kumagai and Oba) uses a static permittivity of 14 to 25 by axis. Of three sites it is on the one that is lowest at a charge of +1, by 0.30 and 0.74 eV in PBEsol. Its other charges were started only there, and on another site its levels may differ.", "VASP then ran DD-RSH-CAM on three of the defect's structures and on the perfect cell, with the atoms held. Those are the states that were stable in r²SCAN or might become so, and the hybrid hasn't tested any other charge. The valence-band top is the perfect cell's highest level, moved by r²SCAN's step from its k-point to the true top, and the gap of 0.9 eV is DD-RSH-CAM's by our DFT code. These values leave out spin–orbit coupling, which widens the ground state's gap by 0.07 eV. DD-RSH-CAM's share of exact exchange falls from 100% at short range to 6% at long range, which is the inverse of the crystal's electronic permittivity, and is half way between at 0.4 Å. Where a band edge is made of d levels whose shell isn't full, DD-RSH-CAM's gap can be far too wide: by 1 to 3 eV in the monoxides from MnO to NiO (Liu et al., 2020, J. Phys.: Condens. Matter 32, 015502). In our tests it is 0.7 eV too wide in TiO₂, whose shell is empty, and in LiCoO₂, whose cobalt has no moment, it is 6.5 eV where HSE06 gives 4.2. In our tests DD-RSH-CAM gives Cu₂O its measured gap, but makes those of CuCl, CuBr and CuI 0.5 to 0.8 eV too wide.", "As the Fermi level rises through the gap, the defect's charge goes from +1 to 0. (+1/0) lies 0.80 eV above the valence-band top and 0.05 eV below the conduction-band bottom. No negative state was found to be stable in the gap (though the crossing (0/−1) lies only 0.21 eV inside the conduction band).", "Counting from the valence-band top, the study from r²SCAN's energies, in HSE06's gap of 0.9 eV, has (+1/0) at 0.87 eV. That puts (+1/0) 0.03 eV below HSE06's conduction-band bottom.", "At a charge of +1, it has 2 Pt at 2.54 Å and 2 Cu at 2.70 to 2.79 Å, where S had 2 Cu at 2.33 to 2.37 Å and 2 Pt at 2.41 Å. At a charge of 0, with one unpaired electron and 72% of the atoms' spin on one Pt and one S, it has 2 Pt at 2.54 to 2.75 Å and 2 Cu at 2.59 to 2.67 Å, where S had 2 Cu at 2.33 to 2.37 Å and 2 Pt at 2.41 Å."]}, "run_times": {"this_property": ["Our DFT code, r²SCAN DFPT permittivity and Born charges with their ground state (14 atoms, 168 k-points, further k-points of its own for the field's response): 3.0 min on 16 vCPUs (AMD EPYC).", "Our DFT code, RPA@r²SCAN dielectric matrix at one q-point with its ground state (14 atoms, 4 k-points, 1,046 empty bands, 150 eV screening cutoff): 32 s on 16 vCPUs (AMD EPYC).", "Our DFT code, DD-RSH-CAM single point, 2 runs (14 atoms, 72 k-points): 3.9 to 4.1 min each on 16 vCPUs (AMD EPYC).", "Our DFT code, DD-RSH-CAM's screened stand-in single point with band energies (14 atoms, 72 k-points, bands at 6 k-points): 5.0 min on 16 vCPUs (AMD EPYC).", "Our DFT code, r²SCAN single point (14 atoms, 40 k-points): 9 s on 4 vCPUs (AMD EPYC).", "Our DFT code, HSE06 single point with band energies (14 atoms, 72 k-points, bands at 6 k-points): 4.0 min on 16 vCPUs (AMD EPYC).", "Our DFT code, HSE06 single point (14 atoms, 72 k-points): 3.0 min on 16 vCPUs (AMD EPYC).", "Our DFT code, r²SCAN single point with band energies (14 atoms, 90 k-points, bands at 4 k-points): 18 s on 4 vCPUs (AMD EPYC).", "Our DFT code, r²SCAN DFPT Γ-point phonons, permittivity and Born charges with their ground state (14 atoms, 168 k-points, further k-points of its own for the field's response): 4.8 min on 16 vCPUs (AMD EPYC).", "pydefect, finite-size charge corrections, 15 runs: 2 to 4 s each on 4 vCPUs, summing to 35 s.", "Its runs, timed or not, include those on the perfect crystal, and the semilocal search for the defect's structures."]}}